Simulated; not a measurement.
{"formula": "TaS4", "space_group": "C2/c", "property": "spin–orbit splittings at the band edges", "method": {"name": "r²SCAN with spin–orbit coupling", "program": "dft", "known_error": "In our tests on 11 semiconductors with no atom heavier than tellurium, r²SCAN's split-off energies were typically 5% under the measured ones (in Carrier and Wei, arXiv:cond-mat/0403409), while its gaps are usually too narrow, and its spin splittings have had only one test against measurement (Sakano et al., arXiv:1205.3005)."}, "notes": ["The bands, and so the gap, were made self-consistent with spin–orbit coupling, with no atom moved.", "The crystal has an inversion, which with time reversal keeps every level twofold, so no band's spins are split.", "Coordinates of k are in the reciprocal axes of the conventional cell."], "caution": "The crystal's structure or ground state is in some doubt; see the notes after the results.", "values": {"r²SCAN_gap_without_the_coupling_eV": 0.67, "r²SCAN_gap_with_the_coupling_eV": 0.67, "valence_top_at": "zone-boundary point k = (0.5, 0.5, −0.5)", "conduction_bottom_at": "zone-boundary point k = (1, 0, 0)", "valence_spin_splitting_meV": 0, "valence_spin_splitting_coefficient_α_eV_Å": 0, "conduction_spin_splitting_meV": 0, "conduction_spin_splitting_coefficient_α_eV_Å": 0}, "structure": {"cell": {"a": 13.275, "b": 10.452, "c": 7.011, "beta": 113.38}, "sites": [["Ta", "8f", 0.1327, 0.2486, 0.3824], ["S", "8f", 0.0094, 0.3474, 0.0191], ["S", "8f", 0.0291, 0.1504, 0.037], ["S", "8f", 0.228, 0.1907, 0.7578], ["S", "8f", 0.2476, 0.0594, 0.5538]], "relaxed_in": "r²SCAN+rVV10", "starting_structure": "a guess, made by putting other elements into another crystal's structure, and relaxing or resizing it with learned potentials"}, "ground_state": {"method": "r²SCAN+rVV10", "program": "dft", "energy_above_hull_meV_per_atom": 67, "magnetic_order": "none"}, "notes_on_the_results": {"notes": ["Without the coupling, neither edge is a threefold level that lies clear of the other bands, so no split-off energy is given.", "The remaining notes are on the crystal's structure and ground state.", "Learned potentials relaxed some other structures of this formula and put them higher, and DFT didn't calculate them, so one may still be lower.", "At its size, the gap in r²SCAN+rVV10 is typically 20 to 40% too narrow, by our tests, and can be under half the real one."]}, "run_times": {"this_property": ["r²SCAN single point (20 atoms, 24 k-points): 20 s on 4 vCPUs (Intel Xeon).", "r²SCAN single point (20 atoms, 96 k-points): 9 s on 16 vCPUs (AMD EPYC).", "r²SCAN single point with band energies, 3 runs (20 atoms, 60 k-points): from 7 s (bands at 15 k-points) to 16 s (bands at 90 k-points) on 16 vCPUs (AMD EPYC), summing to 33 s.", "r²SCAN+SOC single point with band energies (20 atoms, 36 k-points, with a search for the band edges over many further k-points): 16 s on 16 vCPUs (AMD EPYC).", "Together these used 17 vCPU-minutes."]}}